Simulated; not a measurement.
{"formula": "ScRhGe", "space_group": "P4/nmm", "property": "Bader charges", "method": {"name": "r²SCAN, with Bader's analysis of the density", "program": "our DFT code", "known_error": "In our tests on over 100 crystals, our DFT code's and VASP's mean charges of an element differed by 0.01 e in the median, and by about 0.3 e at most, in perchlorates, where our DFT code's match a calculation with all the electrons."}, "notes": ["A Bader charge is not an oxidation state: in a salt it's usually smaller, and in an alloy it also counts how the atoms share the space.", "Our own script averages the atoms' charges, and gives any maximum of the density on a bond between two like atoms of a non-metal or metalloid to those atoms.", "Electrons between the atoms, as in an electride, count as an atom's unless the density has a maximum there."], "caution": "The crystal's structure or ground state is in some doubt; see the notes after the results.", "structure": {"origin_choice": 2, "cell": {"a": 4.014, "c": 6.464}, "sites": [["Sc", "2c", 0.25, 0.25, 0.3105], ["Rh", "2a", 0.75, 0.25, 0], ["Ge", "2c", 0.25, 0.25, 0.7588]], "relaxed_in": "r²SCAN", "starting_structure": "a guess, made by putting other elements into a known structure and scaling its cell"}, "values": {"mean_charges_e": {"Sc": 1.57, "Rh": -0.81, "Ge": -0.76}, "mean_basin_volumes_Å3": {"Sc": 11.8, "Rh": 17.6, "Ge": 22.7}}, "ground_state": {"method": "r²SCAN", "program": "our DFT code", "energy_above_hull_meV_per_atom": 102, "magnetic_order": "none"}, "notes_on_the_results": {"notes": ["The remaining notes are on the crystal's structure and ground state.", "The crystal's relaxation moved far from the starting structure.", "The crystal lies 102 meV per atom above another structure of this formula, one from the Materials Project in space group P-62m."]}, "run_times": {"this_property": ["Our DFT code, r²SCAN single point with Bader charges (6 atoms, 810 k-points): 14 s on 4 vCPUs (AMD EPYC)."]}}